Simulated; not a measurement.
{"formula": "C10H22MgO2", "space_group": "C2/c", "property": "spin–orbit splittings at the band edges", "method": {"name": "r²SCAN with spin–orbit coupling", "program": "dft", "known_error": "In our tests on 11 semiconductors with no atom heavier than tellurium, r²SCAN's split-off energies were typically 5% under the measured ones (in Carrier and Wei, arXiv:cond-mat/0403409), while its gaps are usually too narrow, and its spin splittings have had only one test against measurement (Sakano et al., arXiv:1205.3005)."}, "notes": ["The bands, and so the gap, were made self-consistent with spin–orbit coupling, with no atom moved.", "The crystal has an inversion, which with time reversal keeps every level twofold, so no band's spins are split.", "Coordinates of k are in the reciprocal axes of the conventional cell.", "The remaining notes are on the crystal's structure and ground state.", "The gap in r²SCAN+rVV10 is typically 20 to 30% too narrow, by our tests."], "values": {"r²SCAN_gap_without_the_coupling_eV": 3.66, "r²SCAN_gap_with_the_coupling_eV": 3.66, "valence_top_at": "near k = (1, 0.22, 0)", "conduction_bottom_at": "near k = (1, 0.31, 0)", "valence_spin_splitting_meV": 0, "valence_spin_splitting_coefficient_α_eV_Å": 0, "conduction_spin_splitting_meV": 0, "conduction_spin_splitting_coefficient_α_eV_Å": 0}, "structure": {"cell": {"a": 13.954, "b": 7.131, "c": 12.205, "beta": 110.36}, "sites": [["Mg", "4e", 0, 0.2077, 0.25], ["H", "8f", 0.068, 0.2132, 0.5961], ["H", "8f", 0.0652, 0.392, 0.8344], ["H", "8f", 0.084, 0.529, 0.6254], ["H", "8f", 0.1127, 0.1512, 0.9886], ["H", "8f", 0.1329, 0.4852, 0.4633], ["H", "8f", 0.1491, 0.0272, 0.6732], ["H", "8f", 0.1567, 0.0781, 0.4704], ["H", "8f", 0.1873, 0.3164, 0.15], ["H", "8f", 0.2125, 0.279, 0.3544], ["H", "8f", 0.1986, 0.3726, 0.8939], ["H", "8f", 0.2084, 0.5478, 0.2038], ["C", "8f", 0.082, 0.0619, 0.5976], ["C", "8f", 0.0959, -0.0011, 0.4861], ["C", "8f", 0.1349, 0.4737, 0.8776], ["C", "8f", 0.1433, 0.3577, 0.304], ["C", "8f", 0.1566, 0.4259, 0.1913], ["O", "8f", 0.0038, 0.0338, 0.3877]], "relaxed_in": "r²SCAN+rVV10", "starting_structure": "a measured one from the Crystallography Open Database"}, "ground_state": {"method": "r²SCAN+rVV10", "program": "dft", "energy_above_hull_meV_per_atom": 246, "magnetic_order": "none"}, "notes_on_the_results": {"notes": ["Without the coupling, neither edge is a threefold level that lies clear of the other bands, so no split-off energy is given.", "The remaining notes are on the crystal's structure and ground state.", "Its volume ends 6% smaller than in the measured structure from which it began. The calculation leaves out thermal and zero-point expansion."]}, "run_times": {"this_property": ["r²SCAN single point, 2 runs (70 atoms): 8 s (24 k-points) and 13 s (72 k-points) on 16 vCPUs (AMD EPYC).", "r²SCAN single point with band energies, 3 runs (70 atoms, 24 k-points): from 11 s (bands at 15 k-points) to 21 s (bands at 61 k-points) on 16 vCPUs (AMD EPYC), summing to 49 s.", "r²SCAN+SOC single point with band energies (70 atoms, 24 k-points, with a search for the band edges over many further k-points): 26 s on 16 vCPUs (AMD EPYC).", "Together these used 26 vCPU-minutes."]}}